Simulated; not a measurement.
{"formula": "YPd4Au5", "space_group": "C2/m", "property": "orbital make-up of the electronic states", "method": {"name": "r²SCAN, with Löwdin's projections of the states", "program": "our DFT code", "known_error": "In our tests on 61 crystals, our DFT code and VASP agreed within 0.05 eV on a centre and 1 point on a share nine times in ten, but another choice of orbitals often changes a share by 10 to 60% of itself, and typically moves a centre by 0.1 eV, or by 0.3 for an early metal's d and 0.7 for a metal's p."}, "notes": ["Our DFT code projects the states on free atoms' orbitals, made orthogonal by Löwdin's method, and our own script averages over energy, so counts and shares are approximate.", "A shell's centre is the mean energy of the middle 80% of its filled states, over all its element's atoms, and its marks are the means around their 10% and 90% points. Its count includes its share of the bonds, so a formally empty shell has one too.", "Energies are from the Fermi level, and states are counted down to −12 eV, or −17 for Y 4d. A shell may have gaps between its marks, so its centre is a mean and needn't be a level. Weight in a distant band can pull a mark far out, and the centre too.", "Densities of states are of both spins, and are converged to about 5%, except beside narrow peaks and in dips. Those at the Fermi level are averaged over about 0.1 eV, so beside a steep edge they take in its tail.", "The d shell of Y is wide enough to take in part of the neighbours' states, so its weight in the filled states and at the Fermi level can be too high.", "These states are calculated without spin–orbit coupling, which would split Au 5d."], "caution": "Some of these results are doubtful; see the notes after them.", "structure": {"cell": {"a": 13.392, "b": 4.655, "c": 5.704, "beta": 102.78}, "sites": [["Y", "2a", 0, 0, 0], ["Pd", "4i", 0.2074, 0, 0.3307], ["Pd", "4i", 0.3961, 0, 0.1642], ["Au", "2c", 0, 0, 0.5], ["Au", "4i", 0.2101, 0, 0.83], ["Au", "4i", 0.4008, 0, 0.656]], "relaxed_in": "r²SCAN", "starting_structure": "a calculated one from the Alexandria database"}, "values": {"filled_shells": {"Y 4d": {"electrons_per_atom": 2.0, "centre_eV": -3.53, "lower_mark_eV": -6.1, "upper_mark_eV": -0.8}, "Pd 4d": {"electrons_per_atom": 9.4, "centre_eV": -2.47, "lower_mark_eV": -5.1, "upper_mark_eV": -1.1}, "Au 5d": {"electrons_per_atom": 9.7, "centre_eV": -4.36, "lower_mark_eV": -5.8, "upper_mark_eV": -1.9}}, "states_at_the_fermi_level_per_eV_per_atom": 0.31, "mean_states_per_eV_per_atom_in_ranges_from_the_fermi_level": {"−1.5 to 0 eV": 0.88, "−0.3 to 0 eV": 0.3, "0 to 0.3 eV": 0.3, "0 to 1.5 eV": 0.34}, "shares_at_the_fermi_level_percent": {"Pd 4d": 31, "Au 5d": 13, "Y 4d": 12, "the rest": 44}, "states_at_the_fermi_level_per_eV_per_atom_of_its_element": {"Y 4d": 0.36, "Pd 4d": 0.24, "Au 5d": 0.081}}, "ground_state": {"method": "r²SCAN", "program": "our DFT code", "energy_above_hull_meV_per_atom": 44, "magnetic_order": "none"}, "notes_on_the_results": {"notes": ["Within 1.5 eV of the Fermi level the density of states, per eV and atom and averaged over about 0.1 eV, is highest (1.84) at −1.25 eV. Within 1.5 eV of the Fermi level it is lowest (0.29) at +0.25 eV.", "The rest of the states lies in shells that aren't named, such as most elements' outer s, or in no orbital, as between the atoms. At the Fermi level it is so large that the named shells are a poor description. Most metals' empty p shells aren't projected on, so their neighbours' counts and shares take in part of that weight."]}, "run_times": {"this_property": ["Our DFT code, r²SCAN single point with density of states (10 atoms, 448 k-points, 2,700-point k-mesh for the density of states): 2.1 min on 16 vCPUs (Intel Xeon)."]}}